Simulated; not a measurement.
{"formula": "Rb4H2ClF", "space_group": "P2/m", "property": "Bader charges", "method": {"name": "r²SCAN+rVV10, with Bader's analysis of the density", "program": "our DFT code", "known_error": "In our tests on over 100 crystals, our DFT code's and VASP's mean charges of an element differed by 0.01 e in the median, and by about 0.3 e at most, in perchlorates, where our DFT code's match a calculation with all the electrons."}, "notes": ["A Bader charge is not an oxidation state: in a salt it's usually smaller, and in an alloy it also counts how the atoms share the space.", "Our own script averages the atoms' charges, and gives any maximum of the density on a bond between two like atoms of a non-metal or metalloid to those atoms.", "The remaining notes are on the crystal's structure and ground state.", "The gap in r²SCAN+rVV10 is typically 20 to 30% too narrow, by our tests."], "structure": {"cell": {"a": 7.38, "b": 4.26, "c": 7.423, "beta": 109.54}, "sites": [["Rb", "2m", 0.2391, 0, 0.7197], ["Rb", "2n", 0.2524, 0.5, 0.2713], ["H", "1a", 0, 0, 0], ["H", "1f", 0, 0.5, 0.5], ["Cl", "1e", 0.5, 0.5, 0], ["F", "1g", 0.5, 0, 0.5]], "relaxed_in": "r²SCAN+rVV10", "starting_structure": "a calculated one from the Alexandria database"}, "values": {"mean_charges_e": {"Rb": 0.82, "H": -0.77, "Cl": -0.84, "F": -0.89}, "mean_basin_volumes_Å3": {"Rb": 29.8, "H": 21.7, "Cl": 36.1, "F": 20.9}}, "ground_state": {"method": "r²SCAN+rVV10", "program": "our DFT code", "energy_above_hull_meV_per_atom": 36, "magnetic_order": "none"}, "run_times": {"this_property": ["Our DFT code, r²SCAN+rVV10 single point with Bader charges (8 atoms, 168 k-points): 33 s on 4 vCPUs (Intel Xeon)."]}}